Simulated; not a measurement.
{"formula": "C32H26CuN8O10", "space_group": "P-1", "property": "magnetic ground state among collinear orders", "method": {"name": "r²SCAN+rVV10", "program": "dft", "known_error": "On insulators without a U in our tests, it told rightly whether a magnet has a net moment or is an antiferromagnet in 124 of 135, missed measured ordered moments by 0.4 μB on average, and gave an order to 9 of 22 that really have none. Its competing phases and elements may have used any of our builds. Put on one zero, their energies agreed within 0.13 meV per atom in nine of ten, but about one magnetic run in fifty ended in another state."}, "notes": ["The moments are spins alone, and a site's is that within a sphere whose radius is about 0.4 of its atom's shortest bond.", "A label such as N1 counts that element's sites, in the structure's order.", "r²SCAN binds monovalent Cu in oxides too weakly against divalent Cu and the metal, by about 0.1 eV for each Cu atom in our test against measurement. So it makes Cu₂O unstable against CuO and Cu, though the real one is stable.", "Without a U, the gap in r²SCAN+rVV10 of a compound with moments on an open d shell can be several times too narrow."], "caution": "Some of these results are doubtful; see the notes after them.", "values": {"magnetic_order": "ferromagnetic", "kind_of_order_is_decided_in_this_method": false, "net_moment_μB_per_formula_unit": 1.0, "magnetisation_T": 0.015, "site_moments_μB": {"Cu": 0.67, "N1": 0.05, "N2": 0.05}}, "structure": {"cell": {"a": 7.876, "b": 10.017, "c": 11.179, "alpha": 107.95, "beta": 107.53, "gamma": 101.92}, "sites": [["Cu", "1a", 0, 0, 0], ["C", "2i", 0.0258, 0.7416, 0.7874], ["C", "2i", 0.0847, 0.1425, 0.8221], ["C", "2i", 0.1374, 0.6608, 0.4648], ["C", "2i", 0.2192, 0.3068, 0.0304], ["C", "2i", 0.234, 0.3805, 0.9473], ["C", "2i", 0.2926, 0.1848, 0.5598], ["C", "2i", 0.258, 0.8193, 0.5362], ["C", "2i", 0.2936, 0.8664, 0.9593], ["C", "2i", 0.3181, 0.7465, 0.8755], ["C", "2i", 0.3131, 0.0551, 0.5713], ["C", "2i", 0.367, 0.8235, 0.2622], ["C", "2i", 0.421, 0.1714, 0.3049], ["C", "2i", 0.4482, 0.3126, 0.6407], ["C", "2i", 0.3846, 0.692, 0.2721], ["C", "2i", 0.44, 0.891, 0.6318], ["C", "2i", 0.4782, 0.0462, 0.6568], ["O", "2i", -0.0307, 0.6303, 0.3884], ["O", "2i", 0.1786, 0.9172, 0.4998], ["O", "2i", 0.2122, 0.5651, 0.4848], ["O", "2i", 0.2649, 0.087, 0.2184], ["O", "2i", 0.466, 0.3156, 0.3433], ["N", "2i", 0.1106, 0.8619, 0.9035], ["N", "2i", 0.1247, 0.1582, 0.9506], ["N", "2i", 0.1476, 0.6698, 0.7675], ["N", "2i", 0.1484, 0.2743, 0.8163], ["H", "2i", -0.006, 0.9601, 0.2662], ["H", "2i", 0.1114, 0.5658, 0.6921], ["H", "2i", 0.1178, 0.2946, 0.7286], ["H", "2i", 0.1198, 0.2961, 0.282], ["H", "2i", 0.1626, 0.188, 0.4935], ["H", "2i", 0.2715, 0.3484, 0.1403], ["H", "2i", 0.2379, 0.8265, 0.1947], ["H", "2i", 0.2967, 0.4962, 0.9697], ["H", "2i", 0.2647, 0.5907, 0.2121], ["H", "2i", 0.393, 0.9539, 0.0548], ["H", "2i", 0.4399, 0.4172, 0.6348], ["H", "2i", 0.4396, 0.7109, 0.8832], ["H", "2i", 0.3941, 0.6288, 0.579]], "relaxed_in": "r²SCAN+rVV10", "starting_structure": "a measured one from the Crystallography Open Database"}, "ground_state": {"method": "r²SCAN+rVV10", "program": "dft", "energy_above_hull_meV_per_atom": 222}, "notes_on_the_results": {"notes": ["Its volume ends 5% smaller than in the measured structure from which it began. The calculation leaves out thermal and zero-point expansion.", "The magnetic order is undecided, since the lowest states are too close to rank with confidence. One of them has opposed spins and no net moment, and the values are for another. The spins lie 7.9 Å or more apart and hardly couple, so they would be paramagnetic at all but the lowest temperatures.", "This is the lowest state found from nine collinear starts. With the full k-points, and relaxed only where that promised a gain, the best other state, in which the share of Cu–Cu pairs that are opposed is all at 7.88 Å, all at 10.02 Å and all at 11.18 Å, lies within 0.1 meV per Cu of it."]}}